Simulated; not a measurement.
{"subject": "Segregation of N as an interstitial to the (114)[1-10] symmetric tilt boundary of WSi2 (C11b)", "series": ["Guests as interstitials at the (114)[1-10] symmetric tilt boundary of WSi2 (C11b), in which the guest changes", "N as an interstitial at the grain boundaries of WSi2 (C11b), in which the boundary changes"], "method": "Plane-wave PAW r²SCAN, at a cutoff of 510 eV, with no spin–orbit coupling, zero-point energy or entropy. The periodic cell has 144 sites and one guest for every 0.82 nm² of the boundary, 9.1 Å from its images. Its size is fixed, and its second boundary, whose atoms are held, is 12.0 Å away. The learned potential PET-MAD proposed forms at the boundary from 66 starts. r²SCAN relaxed 6 of those forms, mostly the likeliest to be lowest. The perfect crystal, in a cell of 81 sites, was searched likewise. The potential also started the guest on the host's sites, with that atom pushed into a hole or onto the face, and in further holes. Forms that DFT found lower from those are included. Throughout, the perfect crystal included, the guest is an added atom. It may prefer another sort of site, which isn't compared here. A guest beside a vacancy wasn't tried, and a large one may lie lower there. Relaxations ran to 0.015 eV/Å, looser than the program's default, on 4 k-points with a Gaussian smearing of 0.25 eV. Each energy is a single point on 29 k-points, at a smearing of 0.15 eV, with a search for lower electronic states, extrapolated to no smearing. In those the program solves a few k-points and interpolates to the rest, which isn't its default, and the search's trials take a coarser mesh. The other cells' meshes are about as dense. The other methods are such single points on r²SCAN's lowest structures, scaled to their own volume of WSi2: PBEsol (480 eV, lengths × 0.9988) and RPBE (480 eV, lengths × 1.011). Neighbours are an element's atoms up to 1.25 times as far as its nearest. A segregation energy is a form's energy less that of the guest's lowest form in the perfect crystal, so a negative one means that the boundary binds it. The perfect crystal's lowest form was also relaxed in r²SCAN in a cell of 432 sites. That changes its lowest energy by -0.07 eV in r²SCAN, -0.06 eV in PBEsol and -0.06 eV in RPBE, and the segregation energies count from there. Whether the guest would dissolve or precipitate isn't tested.", "known_errors": "In our tests on 6 cases in conducting compounds, twice the area moved the lowest segregation energy by 0.03 eV on average (3% of the mean size, and at most 0.05 eV), and the change in the work of separation by 0.02 eV on average (2% of the mean size, and at most 0.03 eV). Harder searches on other potentials found a form over 0.05 eV lower, in the bulk or at the boundary, in 1 of 20 random cases, and on the faces in 1 of 20. The wider cells were of NiAl, RuAl and TiN, the searches were in those, ZrN and TaN, and neither had a silicide or an antisite. An added guest in a conducting compound has many forms. In MoSi2 and WSi2 a defect's energy can converge slowly with the cell's size. So a weak binding's sign may differ at a lower coverage. ", "lab_check": "Too few measurements could be compared to pass or fail our segregation energies in conducting compounds. Against the only one, a loosely measured free energy in NiAl, r²SCAN bound the guest too strongly, by 438% of the measured size.", "clean_boundary": {"method": "r²SCAN", "crystal": "C11b", "disorientation_deg": 81.48, "energy_J_m2": 2.038, "excess_volume_A": 0.17, "work_of_separation_J_m2": 3.56, "roomiest_hole_radius_A": 2.04, "roomiest_hole_radius_in_the_bulk_A": 1.74, "repeat_in_coincidence_cells": 1, "found_by": "A search of 1,028 trials on interatomic potentials, ranked by the learned PET-MAD, varied the grains' slide, the boundary's number of atoms and its repeat, at the crystal's composition. r²SCAN relaxed the lowest candidates, and this is the lowest of those that ended soundly, or the simplest that ties with it. Another form lies within 3% of its energy."}, "in_the_perfect_crystal": [{"form": "interstitial", "r²SCAN": {"nearest_site_of_the_clean_cell_A": 1.66, "guest_to_neighbours_A": {"Si": [1.76, 1.76], "W": [2.04, 2.04]}, "guest_Voronoi_volume_A3": 8.5, "largest_move_of_the_host_A": 0.22, "guest_Bader_charge_e": -2.21}}, {"form": "interstitial", "r²SCAN": {"nearest_site_of_the_clean_cell_A": 1.42, "guest_to_neighbours_A": {"Si": [1.72, 1.72], "W": [1.98, 2.38, 2.38]}, "guest_Voronoi_volume_A3": 9.6, "largest_move_of_the_host_A": 0.38, "guest_Bader_charge_e": -2.15, "above_the_lowest_eV": 0.58}}], "at_the_boundary": [{"form": "interstitial, 0.2 Å from the plane", "such_places_per_nm2": 3.68, "r²SCAN": {"nearest_site_of_the_clean_cell_A": 1.58, "guest_to_neighbours_A": {"Si": [1.81, 1.85, 1.92], "W": [2.24, 2.35]}, "guest_Voronoi_volume_A3": 9.6, "largest_move_of_the_host_A": 0.29, "guest_Bader_charge_e": -2.2, "segregation_energy_eV": -2.56}}, {"form": "interstitial, 0.5 Å from the plane", "such_places_per_nm2": 3.68, "r²SCAN": {"nearest_site_of_the_clean_cell_A": 1.44, "guest_to_neighbours_A": {"Si": [1.76, 1.77, 1.8, 1.8]}, "guest_Voronoi_volume_A3": 9.4, "largest_move_of_the_host_A": 0.5, "guest_Bader_charge_e": -2.58, "segregation_energy_eV": -2.45}}, {"form": "interstitial, 0.8 Å from the plane", "such_places_per_nm2": 3.68, "r²SCAN": {"nearest_site_of_the_clean_cell_A": 1.54, "guest_to_neighbours_A": {"Si": [1.73, 1.76, 1.83], "W": [2.07]}, "guest_Voronoi_volume_A3": 9.8, "largest_move_of_the_host_A": 0.44, "guest_Bader_charge_e": -2.33, "segregation_energy_eV": -2.28}}, {"form": "interstitial, 0.5 Å from the plane", "such_places_per_nm2": 3.68, "r²SCAN": {"nearest_site_of_the_clean_cell_A": 1.49, "guest_to_neighbours_A": {"Si": [1.74, 1.74, 1.76], "W": [2.08]}, "guest_Voronoi_volume_A3": 8.9, "largest_move_of_the_host_A": 0.6, "guest_Bader_charge_e": -2.43, "segregation_energy_eV": -2.21}}, {"form": "interstitial, 1.9 Å from the plane", "such_places_per_nm2": 3.68, "r²SCAN": {"nearest_site_of_the_clean_cell_A": 1.62, "guest_to_neighbours_A": {"Si": [1.76, 1.77], "W": [2.1, 2.11]}, "guest_Voronoi_volume_A3": 9.1, "largest_move_of_the_host_A": 0.4, "guest_Bader_charge_e": -2.15, "segregation_energy_eV": -1.64}}, {"form": "interstitial, 1.9 Å from the plane", "such_places_per_nm2": 3.68, "r²SCAN": {"nearest_site_of_the_clean_cell_A": 1.5, "guest_to_neighbours_A": {"Si": [1.74, 1.81, 1.81], "W": [2.07]}, "guest_Voronoi_volume_A3": 9.1, "largest_move_of_the_host_A": 0.61, "guest_Bader_charge_e": -2.31, "segregation_energy_eV": -1.52}}], "lowest_form": {"segregation_energy_eV": {"r²SCAN": -2.56, "PBEsol": -2.25, "RPBE": -2.11}, "agreement": "The methods agree on the sign. In r²SCAN, PBEsol and RPBE the boundary binds the guest. They span 0.45 eV, or 18% of the largest."}, "cohesion": {"method": "The cell is parted at the weakest cut that was found for the clean boundary (others may be as weak) by 13 Å of vacuum, with a dipole correction, and relaxed. The change in the work of separation is the guest's energy on the faces less that in its lowest form at the boundary (Rice and Wang's measure), so a positive one strengthens it and a negative one embrittles it. This is ideal brittle parting, with no plasticity, and it matters only as far as the guest gathers there. r²SCAN relaxed 4 of the potential's forms on the faces.", "lab_check": "Too few measurements could be compared to pass or fail our changes to cohesion in conducting compounds. r²SCAN had the right sign for 0 of 2 guests that mechanical tests find to strengthen NiAl's boundaries, or for 2 of 2 with the guest left where the cut finds it. No other compound was checked.", "with_the_guest_in_its_lowest_form_on_or_just_under_either_face": {"form": "added, 0.8 Å beneath the outermost plane of a face that ends in Si, though open to the vacuum, near a site of Si, whose atom it has pushed out", "r²SCAN": {"site_without_the_guest": {"neighbours": "1 Si at a mean 2.32 Å and 3 W at a mean 2.58 Å"}, "guest_to_the_pushed_atom_A": 3.71, "guest_off_that_site_A": 0.83, "guest_to_neighbours_A": {"Si": [1.79], "W": [2.11, 2.13, 2.18]}, "largest_move_of_the_host_but_for_the_pushed_atom_A": 0.48, "guest_Bader_charge_e": -1.8, "change_in_work_function_eV": 0.03, "segregation_energy_eV": -4.28}, "change_in_work_of_separation_eV_per_guest": {"r²SCAN": -1.72, "PBEsol": -1.9, "RPBE": -1.74}, "at_this_coverage": {"r²SCAN": {"J_m2": -0.34, "percent_of_the_clean_work": -9.5}}, "agreement": "The methods agree on the sign. In r²SCAN, PBEsol and RPBE it lowers the work of separation of the boundary. They span 0.18 eV, or 9% of the largest."}, "with_the_guest_left_where_that_cut_finds_it": {"form": "added, 0.7 Å beneath the outermost plane of a face that ends in Si, though open to the vacuum", "r²SCAN": {"guest_to_neighbours_A": {"Si": [1.76, 1.79], "W": [2.14, 2.23]}, "largest_move_of_the_host_A": 0.32, "guest_Bader_charge_e": -2.04, "change_in_work_function_eV": -0.08, "segregation_energy_eV": -4.19}, "change_in_work_of_separation_eV_per_guest": {"r²SCAN": -1.63, "PBEsol": -1.64, "RPBE": -1.67}, "at_this_coverage": {"r²SCAN": {"J_m2": -0.32, "percent_of_the_clean_work": -9.0}}, "agreement": "The methods agree on the sign. In r²SCAN, PBEsol and RPBE it lowers the work of this parting, which isn't the easiest. They span 0.04 eV, or 2% of the largest."}}, "structure": {"about": "The lowest form at the boundary, relaxed in r²SCAN, in Å, from the guest outwards. The boundary is normal to z.", "cell": [[6.813, -5.988, 0.0], [6.813, 5.988, 0.0], [0.0, 0.0, 24.01]], "atoms": "N 0.00 0.00 0.00; Si -0.30 1.04 1.45; Si 1.75 -0.03 0.60; Si 0.00 -1.89 -0.30; W 0.36 -0.13 -2.21; W -1.63 1.46 -0.85; Si -1.99 -1.12 -1.42; Si -0.20 -1.85 2.05; Si 0.51 2.43 -1.66; Si -3.06 -0.10 0.44; Si 2.65 -1.00 -1.34; W 2.81 1.58 -0.85; W 2.13 -2.49 0.88; W -2.34 -2.53 0.84; W 2.00 1.72 2.40; W -0.10 3.48 0.85; Si 2.06 -0.86 2.89; W -0.24 -0.02 3.81; Si -1.87 0.67 -3.26; W -2.54 1.71 2.34; Si -2.48 -0.85 2.83; Si 0.44 -2.74 -2.74; Si -0.24 2.59 3.37; Si 2.68 0.68 -3.25; Si -1.79 -3.68 -1.65; Si -2.21 3.88 -0.43; Si 4.19 0.97 1.34; W 0.50 -4.41 -0.80; Si 0.42 1.53 -4.24; W -1.83 -1.91 -3.77; Si -1.82 3.21 -2.79; W -4.16 -0.17 -2.27; Si 0.42 -1.07 -4.74; Si -4.47 -2.00 -0.41; W -0.30 -4.31 2.38; Si -4.08 2.34 -1.58; W 2.68 -1.90 -3.72; Si 4.34 -1.74 1.93; Si 2.72 3.23 -2.81; Si -0.25 -2.62 4.39; Si -4.90 0.97 1.34; Si 2.02 -3.44 3.33; Si 0.41 5.02 -1.35; Si 2.03 0.84 4.82; Si -2.51 -3.44 3.34; W 4.92 -0.21 -2.27; Si -4.74 -1.76 1.96; Si -2.51 0.84 4.79; W 0.43 4.09 -3.73; W 4.30 -0.01 3.83; Si -0.21 5.13 2.85; Si 2.03 3.41 4.37; W 2.02 -1.73 5.33; W -1.85 2.37 -5.22; Si -1.85 -0.20 -5.73; Si 6.02 -0.12 0.45; Si -2.52 3.40 4.35; Si -0.25 1.69 5.83; Si -4.13 1.54 -4.21; W -4.77 0.00 3.82; W -2.52 -1.73 5.32; Si 0.40 -5.28 -3.24; Si 2.70 -0.20 -5.72; W 2.69 2.37 -5.23; Si -4.12 -1.04 -4.71; W 0.42 -3.61 -5.22; Si -0.25 -0.88 6.30; Si 4.96 1.53 -4.23; W 0.43 0.65 -6.70; W -0.25 4.26 5.32; Si 4.96 -1.04 -4.70; Si 0.42 3.22 -6.20; Si -1.85 -2.78 -6.21; Si -0.24 -5.16 4.81; Si 2.69 -2.78 -6.19; Si 4.29 1.69 5.83; Si 0.42 -1.92 -7.22; W 2.02 2.54 6.79; Si 2.02 -0.04 7.32; W -0.25 -3.46 6.79; W -2.52 2.53 6.78; Si 4.29 -0.88 6.30; Si -4.79 1.69 5.82; Si -2.52 -0.04 7.31; W -4.11 0.65 -6.70; Si -4.79 -0.88 6.30; Si -1.85 1.52 -7.66; Si 2.70 1.52 -7.66; W -0.26 0.82 8.28; W 4.97 0.65 -6.70; W -1.86 -1.07 -8.19; Si 2.02 -2.62 7.80; Si -1.85 4.07 -7.21; Si -0.25 3.37 7.80; Si -4.12 -1.92 -7.22; Si -6.39 -0.20 -5.72; Si -2.52 -2.61 7.80; W 2.68 -1.07 -8.19; Si 0.43 -4.47 -7.66; Si -0.24 -1.77 8.77; Si 0.43 2.36 -8.69; Si 0.38 -0.23 -9.17; W 4.29 0.82 8.28; W 0.41 4.92 -8.19; Si 2.00 1.69 9.23; Si -1.84 -3.63 -8.69; W -4.80 0.82 8.28; Si -2.54 1.69 9.23; Si 6.56 -0.04 7.32; Si -4.11 2.36 -8.68; Si 4.30 -1.77 8.77; W 2.05 -0.89 9.75; W 0.48 -2.79 -9.64; Si -4.16 -0.23 -9.17; W -2.49 -0.89 9.75; Si -4.78 -1.77 8.77; Si -0.27 -4.30 9.23; Si -1.91 0.68 -10.05; W -1.79 3.20 -9.64; Si 4.92 -0.23 -9.17; Si 2.63 0.68 -10.05; W 2.75 3.20 -9.64; Si -0.24 -0.08 10.66; Si -0.28 2.57 10.37; Si -1.72 -2.04 -10.67; W -0.22 5.09 9.75; Si 1.99 -3.42 10.37; Si -2.56 -3.42 10.37; Si 2.82 -2.04 -10.67; W 0.23 1.45 -11.16; Si 0.36 -5.31 -10.05; Si 0.55 3.95 -10.67; Si 4.30 -0.08 10.66; W -0.34 -2.64 11.20; Si 0.94 -0.97 -11.54; Si -4.78 -0.08 10.66; Si -2.18 0.93 11.60; W 1.93 3.35 11.20; Si 2.36 0.93 11.60; W -2.61 3.35 11.20; W -4.32 1.45 -11.16; Si -3.60 -0.97 -11.54; W 4.77 1.45 -11.16; Si 0.09 -5.06 11.60; Si 5.48 -0.97 -11.54"}, "run_times": ["relaxations with the learned potential PET-MAD, which propose the guest's sites, 4 runs (81 to 144 atoms): 163 to 370 s each on 16 vCPUs (AMD EPYC).", "r²SCAN relaxation, 26 runs (81 to 145 atoms): 79 to 1,033 s each on 8 vCPUs (AMD EPYC, Intel Xeon).", "r²SCAN single point, with a search for lower electronic states, in the DFT code, 5 runs (81 to 82 atoms): 287 to 564 s each on 8 vCPUs (AMD EPYC, Intel Xeon).", "PBEsol stresses of the perfect crystal, for its lattice, in the DFT code (3 atoms): 22 s on 16 vCPUs (AMD EPYC).", "PBEsol single point, with a search for lower electronic states, in the DFT code, 4 runs (81 to 82 atoms): 125 to 263 s each on 8 vCPUs (AMD EPYC, Intel Xeon).", "RPBE stresses of the perfect crystal, for its lattice, in the DFT code (3 atoms): 25 s on 16 vCPUs (AMD EPYC).", "RPBE single point, with a search for lower electronic states, in the DFT code, 4 runs (81 to 82 atoms): 126 to 252 s each on 8 vCPUs (AMD EPYC).", "r²SCAN single point, with a search for lower electronic states, in the DFT code, 3 runs (144 to 145 atoms): 25 to 56 s each on one H200.", "r²SCAN single point, with a search for lower electronic states, in the DFT code, 6 runs (145 atoms): 521 to 586 s each on 16 vCPUs (AMD EPYC, Intel Xeon).", "PBEsol single point, with a search for lower electronic states, in the DFT code (145 atoms): 274 s on 16 vCPUs (Intel Xeon).", "PBEsol single point, with a search for lower electronic states, in the DFT code, 3 runs (144 to 145 atoms): 22 to 37 s each on one H200.", "RPBE single point, with a search for lower electronic states, in the DFT code (145 atoms): 279 s on 16 vCPUs (AMD EPYC).", "RPBE single point, with a search for lower electronic states, in the DFT code, 3 runs (144 to 145 atoms): 20 to 30 s each on one H200.", "r²SCAN single point, with a search for lower electronic states, in the DFT code, 3 runs (145 to 433 atoms): 57 to 108 s each on one H100.", "PBEsol single point, with a search for lower electronic states, in the DFT code, 3 runs (145 to 433 atoms): 27 to 39 s each on one H100.", "RPBE single point, with a search for lower electronic states, in the DFT code, 3 runs (145 to 433 atoms): 27 to 43 s each on one H100.", "r²SCAN relaxation (433 atoms): 19 s on one H100."]}